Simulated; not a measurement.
{"formula": "Cu5Au6As", "space_group": "Immm", "property": "Mössbauer parameters", "of": {"nucleus": "197Au"}, "method": {"name": "r²SCAN", "program": "dft", "known_error": "Those of linear gold(I) were 11 to 38% too small, and those of square-planar gold(III) up to 1.9 mm/s off, most of all where the measured one is near zero."}, "notes": ["Spin–orbit coupling is left out, which can move the gradients at and beside Au. In our tests it moved some heavy elements' by next to nothing, and Bi's in Bi₂Se₃ by over half."], "caution": "Some of these results are doubtful; see the notes after them.", "values": {"sites": {"Au1": {"isomer_shift_mm_per_s": null, "quadrupole_splitting_mm_per_s": -0.56, "Vzz_1e21_V_per_m2": -4.94, "asymmetry": 0.67, "Vzz_axis": "along c"}, "Au2": {"isomer_shift_mm_per_s": null, "quadrupole_splitting_mm_per_s": 0.8, "Vzz_1e21_V_per_m2": 7.42, "asymmetry": 0.27, "Vzz_axis": "at 51° to its shortest bond (to Cu)"}}}, "structure": {"cell": {"a": 4.119, "b": 7.221, "c": 12.25}, "sites": [["Cu", "2a", 0, 0, 0], ["Cu", "4i", 0, 0, 0.3394], ["Cu", "4j", 0.5, 0, 0.1748], ["Au", "4h", 0, 0.2748, 0.5], ["Au", "8l", 0, 0.2361, 0.1704], ["As", "2d", 0.5, 0, 0.5]], "relaxed_in": "r²SCAN", "starting_structure": "a calculated one from the Alexandria database"}, "ground_state": {"method": "r²SCAN", "program": "dft", "energy_above_hull_meV_per_atom": 79, "magnetic_order": "none"}, "notes_on_the_results": {"notes": ["The parameters are for atoms at rest. Velocities are for the γ ray of 77.3 keV. The splitting has the sign of eQVzz, for the ground level's tabulated quadrupole moment Q of +547 mb (Stone, IAEA, INDC(NDS)-0833, 2021). A site's number counts its element's sites in the structure's order.", "At Au1 the isomer shift comes out as +1.10 mm/s.", "At Au1, a coarser mesh of k-points changes the quadrupole splitting by 0.04 mm/s.", "At Au2 the isomer shift comes out as +1.24 mm/s.", "By Löwdin's projections in the DFT code, Au1's d orbitals hold 9.74 electrons, and dxy + dx²−y² − (dxz + dyz)/2 − dz² is −0.02, with z along the axis of Vzz; Au2's d orbitals hold 9.75 electrons, and dxy + dx²−y² − (dxz + dyz)/2 − dz² is 0.00, with z along the axis of Vzz. These counts move charge from anions to cations, so they compare only between sites with like neighbours, and to about 0.03 electron. A positive imbalance makes Vzz more positive, but uneven p orbitals, which aren't counted, often outweigh it.", "The isomer shift is against a source in Pt, from the density at the nucleus by a straight line that is fitted to the measured shifts of 12 sites. It misses those by nearly a fifth of their range, so the shift isn't given as a value."]}, "run_times": {"this_property": ["r²SCAN single point with electric field gradients (12 atoms, 1,080 k-points): 85 s on 4 vCPUs (Intel Xeon).", "r²SCAN single point with electric field gradients on a coarser k-mesh as a check (12 atoms, 480 k-points): 54 s on 4 vCPUs (Intel Xeon).", "r²SCAN single point (12 atoms, 480 k-points): 1.9 min on 4 vCPUs (Intel Xeon).", "Together these used 17 vCPU-minutes."]}}